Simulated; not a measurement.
{"formula": "KTl2VO4", "space_group": "Pmn2_1", "property": "relaxed structure and formation energy", "method": {"name": "r²SCAN+rVV10", "program": "our DFT code", "known_error": "On layered crystals in our tests, it missed measured formation enthalpies by 0.08 eV per atom and volumes by 1.9% on average. Its competing phases and elements may have used any of our builds. Put on one zero, their energies agreed within 0.13 meV per atom in nine of ten, but about one magnetic run in fifty ended in another state."}, "notes": ["A learned potential took the relaxation's first steps, and DFT finished it. No distortion of lower symmetry was looked for, except any that an order of spins or orbitals brings, so the crystal may be unstable against one.", "The values with spin–orbit coupling rest on a further run, with no atom moved. All the others leave it out. In our tests on six compounds, our DFT code and VASP differed by 0.01 eV per atom on average in the coupling's effect on the formation energy.", "The hull is built from a list of measured and predicted phases of these elements, in the same method. Most of those were relaxed by a learned potential and then loosely by DFT, which in a few left the potential's cell as it was.", "In our tests the cohesive energies of 22 transition metals missed by 0.4 eV per atom on average, and a compound carries its elements' errors in proportion.", "Without spin–orbit coupling, which lowers free atoms of Tl, Pb, Bi and Po, the cohesive energy is too high.", "A label such as O1 counts that element's sites, in the structure's order.", "The formation energy is relative to bcc K, hcp Tl, bcc V and O₂ molecules.", "Our list of phases has no other structure of this formula, so none was compared.", "In our tests on thirteen oxides of pentavalent V, the gap in r²SCAN was from 13% narrower than the measured one to 30% wider, and more often wider."], "values": {"formation_energy_eV_per_atom": -1.897, "energy_above_hull_meV_per_atom": 33, "cohesive_energy_eV_per_atom": 4.64, "band_gap_eV": 2.18, "gap_is_direct": false, "least_direct_gap_eV": 2.34, "density_g_per_cm3": 5.77, "volume_Å3_per_atom": 20.24, "magnetic_order": "none", "formation_energy_with_spin_orbit_eV_per_atom": -1.861, "band_gap_with_spin_orbit_eV": 2.09, "least_direct_gap_with_spin_orbit_eV": 2.26, "dimensions_of_bonding": 2, "is_polar": true, "nearest_neighbours_Å": {"V–O": 1.7, "Tl–O": 2.41, "K–O": 2.61}, "neighbours": {"K": "5 O at 2.61 to 2.87 Å [2 more O at 3.46 Å]", "Tl": "3 O (1 at 2.41, 1 at 2.50 and 1 at 2.55 Å) [distorted TlO₃ trigonal pyramid]", "V": "4 O (2 at 1.70, 1 at 1.73 and 1 at 1.74 Å) [VO₄ tetrahedron]", "O1": "1 V at 1.74 Å, 2 Tl at 2.55 Å and 2 K at 2.75 and 2.87 Å", "O2": "1 V at 1.73 Å, 2 Tl at 2.50 Å and 1 K at 2.61 Å", "O3": "1 V at 1.70 Å, 1 Tl at 2.41 Å and 1 K at 2.62 Å"}, "shortest_distances_of_other_pairs_Å": {"K–V": 3.36, "K–Tl": 3.69, "Tl–Tl": 3.7, "Tl–V": 3.74}, "lowest_mixture_of_other_formulas": [{"formula": "Tl3VO4", "space_group": "Imm2", "share_of_atoms": 0.5, "formation_energy_eV_per_atom": -1.69, "structure_is_from": "the Materials Project"}, {"formula": "K2TlVO4", "space_group": "Pmmn", "share_of_atoms": 0.5, "formation_energy_eV_per_atom": -2.171, "structure_is_from": "Alexandria"}], "energy_above_that_mixture_meV_per_atom": 33}, "structure": {"cell": {"a": 7.695, "b": 7.503, "c": 5.608}, "sites": [["K", "2a", 0, 0.1313, 0], ["Tl", "4b", 0.2493, 0.3388, 0.489], ["V", "2a", 0, 0.8828, 0.5013], ["O", "2a", 0, 0.1142, 0.4891], ["O", "2a", 0, 0.8182, 0.7982], ["O", "4b", 0.1805, 0.8058, 0.3615]], "relaxed_in": "r²SCAN+rVV10", "before_relaxation": {"source": "a calculated one from the Alexandria database", "space_group": "Pmn2_1", "cell": {"a": 7.864, "b": 8.157, "c": 5.759}, "sites": [["K", "2a", 0, 0.118, 0], ["Tl", "4b", 0.2457, 0.3162, 0.4969], ["V", "2a", 0, 0.8719, 0.5126], ["O", "2a", 0, 0.0876, 0.485], ["O", "2a", 0, 0.8221, 0.8128], ["O", "4b", 0.1815, 0.793, 0.3832]]}}, "notes_on_the_results": {"notes": ["Through its 3 O, Tl shares corners with 2 Tl (Tl–O–Tl 97 to 101°) and 3 V. Through its 4 O, V shares corners with 6 Tl. That count leaves out K.", "The strongest bonds, judged by their lengths, form layers, and the shortest contact between those is Tl–O at 3.62 Å.", "No moments survive from a start with parallel spins.", "The band gap is indirect, from Γ to a point near k = (0, 0.5, 0.21). The least direct gap lies at a point near k = (0, 0.5, 0.13). Here k is in the reciprocal axes of the conventional cell."]}, "run_times": {"relaxation_and_ground_state": ["The learned potential PET-OMat, first guess at the structure, which DFT may not use (16 atoms): 13 s on 4 vCPUs (AMD EPYC).", "Our DFT code, r²SCAN+rVV10 single point, 2 runs (16 atoms, 24 k-points): 22 s and 31 s (spin-polarised) on 4 vCPUs (Intel Xeon).", "Our DFT code, r²SCAN+rVV10 relaxation, 3 runs (16 atoms): from 4 s (36 k-points, 2 steps) to 16 s (24 k-points, 10 steps) on 16 vCPUs, summing to 35 s.", "Our DFT code, r²SCAN+rVV10 single point with band energies (16 atoms, 36 k-points, bands at 55 k-points): 30 s on 16 vCPUs (Intel Xeon).", "Our DFT code, r²SCAN+rVV10 single point with band energies, 3 runs (16 atoms, 36 k-points): from 22 s (bands at 15 k-points) to 32 s (bands at 7 k-points) on 4 vCPUs (Intel Xeon), summing to 77 s.", "Our DFT code, r²SCAN+rVV10+SOC single point with band energies (16 atoms, 24 k-points, bands at 13 k-points): 21 s on 16 vCPUs (Intel Xeon).", "Together these used 32 vCPU-minutes."]}}